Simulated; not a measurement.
{"fragment": "Ru(dmbd)(CO)2", "formula": "RuC8H10O2", "abbreviations": {"dmbd": "2,3-dimethylbutadiene, C6H10"}, "face": "CsCl-type RuSi(110)", "about": "Part of a network of reactions for the thermal atomic layer deposition of RuSi on itself. The slab was cut from the crystal at rev-vdW-DF2's lattice (a = 2.931 Å), and is 6.3 Å thick, with its lowest 50% of atoms held and Ru and Si outermost. In rev-vdW-DF2 it had the lowest surface energy of 8 endings of 5 low-index faces that aren't polar, each in its smallest cell, at chemical potentials midway between those of the film's equilibria with its two neighbouring solids. In rev-vdW-DF2's tests of this slab with Cl, CO and an adatom, a finer k-mesh than the energies' moved an energy of adsorption by up to 0.03 eV (1.5%), a wider cell (where the site was the same) by 0.02 eV (1.1%), and more held layers by 0.04 eV (2.2%), where the percentages are of those energies' mean size. The film is taken to be this form of the crystal, though it may grow in another, or be amorphous.", "method": "Plane-wave PAW DFT. rev-vdW-DF2 made the structures and vibrations, from starts that learned potentials proposed, and r²SCAN+rVV10, optB88-vdW and RPBE are single points on those structures. optB88-vdW is close kin to rev-vdW-DF2, so their agreement shows little, and RPBE has no dispersion, so it binds large fragments too weakly. A star marks what is adsorbed. Each fragment is alone in its cell on a clean face, where a film that grows is crowded and rough. Energies are electronic, with no zero-point energy unless they say so. The slab is Ru56Si56, with its lowest 56 atoms held, in a cell of 1.70 nm² by 25 Å, with a dipole correction. Its k-mesh is 2×2 shifted for structures and 3×3 for energies, which are extrapolated from a Gaussian smearing of 0.2 eV. Each energy had a search for lower electronic states. rev-vdW-DF2's also tested for a magnet, and the other methods have spin only where it found one. Free molecules and solids were relaxed in rev-vdW-DF2 too, in cells and meshes of their own, and each method has one cutoff for them and the slab. Atoms count as bonded within 1.22 times the sum of their covalent radii plus 0.1 Å, and hollows of different stacking aren't told apart. Wavenumbers are with the slab held still, so by the reduced mass the stretch of a bond to one of its atoms is too low, by up to about half where that atom is much the lighter.", "search": "The learned potential PET-MAD relaxed 112 starts, which were made by docking it at random sites. It then tried 96 changes to the lowest. Another learned potential relaxed 144 more starts. DFT relaxed 4 of the proposed structures.", "known_errors": ["Against 9 binding energies of H, O and small molecules on Ru, Rh and Ir, derived from measurements, the mean absolute error was 0.33 eV (29% of the mean size) in rev-vdW-DF2, 0.49 (43%) in r²SCAN+rVV10, 0.33 (29%) in optB88-vdW and 0.29 (25%) in RPBE. In rev-vdW-DF2, all of them were too strong. RPBE's error is mostly that of NH₃ and two alkanes, which it binds too weakly or not at all. In rev-vdW-DF2, 7 differences between them of over 0.2 eV (0.61 on average) were 25% off, and 100% had the right sign. So rev-vdW-DF2 missed our pass mark (0.2 eV and 25%, with differences under 50% off and 85% right in sign). Trends between faces are barely tested. No measured case had a halogen, a precursor or a large ligand, or was on Mo or a compound.", "In all 26 whole reactions that were checked against tabulated enthalpies (of metal halides, carbonyls and RuO₄), all four methods put the way from the gaseous precursor to the film too far uphill, by a mean 1.6 to 1.9 eV a molecule (47% to 57% of the mean size). Their spread doesn't show this error, and how it's shared among the steps is unknown.", "A random 75 early fragments were searched again, about three times as hard and from another seed. In rev-vdW-DF2 that found a state over 0.1 eV lower (3% of a mean formation energy) in 6 of them, by at most 0.8 eV. The larger ones among them had had about 50 to 65 starts on PET-MAD, where later ones have 112."], "first_starts_that_became_something_else_on_PET-MAD": {"Ru(dmbd)(CO)* + CO*": 3, "RuH(CH3C(CH)C(CH2)CH3)(CO)2*": 1}, "formation_energy_eV": {"reaction": "Ru(solid) + 8 CH4(g) + 2 H2O(g) → Ru(dmbd)(CO)2* + 13 H2(g)", "rev-vdW-DF2": 7.35, "r²SCAN+rVV10": 8.31, "optB88-vdW": 7.12, "RPBE": 9.95, "range": "2.83 eV, 35% of their mean size (1.19 eV without RPBE)", "signs": "agree"}, "in_rev-vdW-DF2": {"bonded": "Ru to 2 Ru and 1 Si; C to 1 Ru (×2)", "bonds_to_the_slab_Å": {"Ru1–Si(s)": [2.37], "Ru1–Ru(s)": [2.82, 2.91], "C18–Ru(s)": [2.1], "C20–Ru(s)": [2.1]}, "own_bonds_Å": {"Ru1–C2": 2.21, "Ru1–C5": 2.23, "C2–C5": 1.43, "C5–C6": 1.5, "Ru1–C10": 2.25, "C5–C10": 1.44, "Ru1–C11": 2.31, "C10–C11": 1.42, "C10–C14": 1.5, "Ru1–C18": 2.02, "C18–O19": 1.18, "Ru1–C20": 2.03, "C20–O21": 1.19}, "bader_charge_e": -0.38, "bader_charges_e": {"Ru1": 0.38, "C2": -0.13, "C5": -0.06, "C6": 0.03, "C10": -0.06, "C11": -0.15, "C14": 0.03, "C18": 0.75, "O19": -1.11, "C20": 0.74, "O21": -1.12}, "work_function_eV": {"clean": 5.13, "with_it": 4.59}, "d_band_centre_of_the_bonded_atoms_when_clean_eV": -1.32, "largest_move_of_a_slab_atom_Å": 0.18, "wavenumbers_cm-1": "38 47 57 67 93 114 131 142 153 182 207 220 230 257 285 316 353 372 393 404 433 434 459 462 482 491 498 565 706 720 754 865 894 933 980 984 988 1010 1017 1177 1273 1331 1363 1367 1380 1419 1432 1447 1452 1469 1472 1763 1787 2940 2940 2999 3012 3018 3042 3054 3066 3118 3121", "poses_and_their_eV_above_it_on_the_structures_mesh": [["Ru to 2 Ru and 1 Si; C to 1 Ru (×2)", 0.0], ["Ru to 2 Ru and 1 Si; C to 1 Ru (×3)", 0.27], ["Ru to 2 Ru and 1 Si; C to 1 Ru (×3)", 0.34]], "structure_Å": "Ru1 0.00 0.00 2.05; C2 -0.63 -1.38 3.65; H3 -0.12 -2.32 3.42; H4 -1.70 -1.50 3.86; C5 0.05 -0.29 4.27; C6 -0.62 0.60 5.27; H7 -1.70 0.43 5.28; H8 -0.23 0.37 6.28; H9 -0.44 1.67 5.07; C10 1.40 -0.05 3.82; C11 1.95 -0.95 2.87; H12 2.94 -0.71 2.47; H13 1.71 -2.01 2.86; C14 2.25 1.07 4.35; H15 1.67 1.94 4.66; H16 2.80 0.69 5.23; H17 2.99 1.39 3.61; C18 -1.97 0.45 2.07; O19 -2.83 0.62 2.87; C20 0.30 2.01 2.08; O21 0.26 2.84 2.92; Si(s) 0.69 -0.63 -0.13; Ru(s) 0.57 1.98 0.00; Ru(s) -1.87 0.37 -0.02"}, "run_times": ["a search for a fragment's poses with the learned potential PET-MAD (133 atoms): 1,182 s on 16 vCPUs (AMD EPYC).", "relaxations with a learned potential, and not DFT (133 atoms): 29 s on one shared H100.", "rev-vdW-DF2 relaxation of a slab, 5 runs (112 to 133 atoms): 51 to 2,037 s each on 16 vCPUs (AMD EPYC, Intel Xeon).", "rev-vdW-DF2 single point on a slab, with a search for lower electronic states, 3 runs (112 to 133 atoms): 32 to 483 s each on 16 vCPUs (AMD EPYC, Intel Xeon).", "r²SCAN+rVV10 single point on a slab, with a search for lower electronic states, 2 runs (112 to 133 atoms): 232 to 845 s each on 16 vCPUs (AMD EPYC, Intel Xeon).", "optB88-vdW single point on a slab, with a search for lower electronic states, 2 runs (112 to 133 atoms): 64 to 129 s each on 16 vCPUs (AMD EPYC, Intel Xeon).", "RPBE single point on a slab, with a search for lower electronic states, 2 runs (112 to 133 atoms): 51 to 55 s each on 16 vCPUs (AMD EPYC).", "rev-vdW-DF2 force constants of an adsorbate by finite differences in the DFT code, 4 runs (133 atoms): 773 to 3,733 s each on 16 vCPUs (AMD EPYC, Intel Xeon)."]}